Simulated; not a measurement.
{"formula": "Pd8Ag2Al", "space_group": "C2/m", "property": "electric field gradients and quadrupole couplings", "method": {"name": "r²SCAN", "program": "our DFT code", "known_error": "In our tests on 74 crystals, 83 quadrupole couplings of various elements lay typically 10% from the measured ones, and within 25% four times in five, though small ones can be far off."}, "notes": ["The gradients are for atoms at rest. Vzz is the tensor's principal value of largest size. A coupling is the size of eQVzz/h, for the isotope's tabulated quadrupole moment Q (Stone, IAEA, INDC(NDS)-0833, 2021). A site's number counts its element's sites in the structure's order."], "caution": "Some of these results are doubtful; see the notes after them.", "values": {"sites": {"Pd1": {"Vzz_1e21_V_per_m2": 1.16, "asymmetry": 0.55, "isotope": "105Pd", "quadrupole_coupling_size_MHz": 18.6, "highest_NQR_line_MHz": 5.28}, "Pd2": {"Vzz_1e21_V_per_m2": 1.58, "asymmetry": 0.35, "isotope": "105Pd", "quadrupole_coupling_size_MHz": 25.1, "highest_NQR_line_MHz": 7.37}, "Pd3": {"Vzz_1e21_V_per_m2": -3.13, "asymmetry": 0.07, "isotope": "105Pd", "quadrupole_coupling_size_MHz": 49.9, "highest_NQR_line_MHz": 15.0}, "Pd4": {"Vzz_1e21_V_per_m2": 2.1, "asymmetry": 0.72, "isotope": "105Pd", "quadrupole_coupling_size_MHz": 33.5, "highest_NQR_line_MHz": 9.27}, "Ag": {"Vzz_1e21_V_per_m2": -1.05, "asymmetry": 0.27}, "Al": {"Vzz_1e21_V_per_m2": -0.49, "asymmetry": 0.41, "Vzz_axis": "at 19° to its shortest bond (to Pd)", "isotope": "27Al", "quadrupole_coupling_size_MHz": 1.75, "highest_NQR_line_MHz": 0.508}}}, "structure": {"cell": {"a": 14.107, "b": 3.94, "c": 6.244, "beta": 106.05}, "sites": [["Pd", "4i", 0.0868, 0, 0.4403], ["Pd", "4i", 0.1776, 0, 0.9077], ["Pd", "4i", 0.3691, 0, 0.8298], ["Pd", "4i", 0.4556, 0, 0.2719], ["Ag", "4i", 0.2736, 0, 0.3632], ["Al", "2a", 0, 0, 0]], "relaxed_in": "r²SCAN", "starting_structure": "a calculated one from the Alexandria database"}, "ground_state": {"method": "r²SCAN", "program": "our DFT code", "energy_above_hull_meV_per_atom": 17, "magnetic_order": "none"}, "notes_on_the_results": {"notes": ["By Löwdin's projections, Al's p orbital along the axis of Vzz holds 0.72 electrons, and the two across it 0.67 each on average. These counts move charge from anions to cations, so they compare only between sites with like neighbours, and to about 0.03 electron. In our tests an imbalance of under 0.2 electron followed the gradient poorly.", "The gradient at Pd1, Pd2, Pd3 and Pd4 is what is left of large parts that cancel. In our repeats of gradients over 0.3 × 10²¹ V/m² that passed our other checks, our DFT code's and VASP's sizes differed by over a quarter at 3 of 36 sites of Pd and 12 of 55 of Pt.", "At Pd1, Pd2, Pd3, Pd4 and Ag, a coarser mesh of k-points may change the gradient by up to a quarter, or by 0.04 × 10²¹ V/m² where it is small."]}, "run_times": {"this_property": ["Our DFT code, r²SCAN single point with electric field gradients, 2 runs (11 atoms): 9 s (600 k-points) and 17 s (1,250 k-points) on 16 vCPUs (AMD EPYC).", "Our DFT code, r²SCAN single point (11 atoms, 600 k-points): 25 s on 16 vCPUs (AMD EPYC).", "Together these used 14 vCPU-minutes."]}}